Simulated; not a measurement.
{"formula": "Sr2(SO3)(SO4)", "space_group": "Cm", "property": "Bader charges", "method": {"name": "r²SCAN, with Bader's analysis of the density", "program": "our DFT code", "known_error": "In our tests on over 100 crystals, our DFT code's and VASP's mean charges of an element differed by 0.01 e in the median, and by about 0.3 e at most, in perchlorates, where our DFT code's match a calculation with all the electrons."}, "notes": ["Sites are numbered by element in the order of the structure's list, and are given only where an element's atoms differ by 0.05 e or more.", "A Bader charge is not an oxidation state: in a salt it's usually smaller, and in an alloy it also counts how the atoms share the space.", "Our own script averages the atoms' charges, and gives any maximum of the density on a bond between two like atoms of a non-metal or metalloid to those atoms.", "The remaining notes are on the crystal's structure and ground state.", "The gap in r²SCAN is typically 20 to 30% too narrow, by our tests."], "structure": {"cell": {"a": 8.354, "b": 8.654, "c": 4.893, "beta": 111.24}, "sites": [["Sr", "4b", 0, 0.2286, 0], ["S", "2a", 0.2499, 0, 0.6167], ["S", "2a", 0.7433, 0, 0.3843], ["O", "2a", 0.1758, 0, 0.2929], ["O", "2a", 0.4406, 0, 0.7246], ["O", "2a", 0.8534, 0, 0.7093], ["O", "4b", 0.1959, 0.1425, 0.728], ["O", "4b", 0.3, 0.3567, 0.2588]], "relaxed_in": "r²SCAN", "starting_structure": "a calculated one from the Alexandria database"}, "values": {"mean_charges_e": {"Sr": 1.71, "S": 3.34, "O": -1.44}, "charges_of_unlike_sites_e": {"S1": 4.08, "S2": 2.6}, "mean_basin_volumes_Å3": {"Sr": 17.5, "S": 8.5, "O": 16.1}}, "ground_state": {"method": "r²SCAN", "program": "our DFT code", "energy_above_hull_meV_per_atom": 89, "magnetic_order": "none"}, "run_times": {"this_property": ["Our DFT code, r²SCAN single point with Bader charges (11 atoms, 288 k-points): 31 s on 4 vCPUs (AMD EPYC)."]}}